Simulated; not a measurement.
{"formula": "Ba3ZnPtO6", "space_group": "R-3c", "property": "point defect", "of": {"defect": "Ba vacancy"}, "method": {"name": "HSE06 supercell at one k-point, with the atoms held where r²SCAN left them after a search in PBEsol, and corrected for its size", "program": "VASP 6.6.1, with our DFT code for the band gap and the permittivities, and pydefect 0.10.1 for the correction", "known_error": "This sort of defect wasn't checked systematically, but donors' levels deeper than 0.1 eV were 0.3 eV from measured ones on average, and anion vacancies' 0.5 eV; it binds localised holes less deeply than our study in r²SCAN, by up to 2 eV in the widest gaps."}, "notes": ["Charges from +2 to −2 were calculated, in a supercell of 66 atoms whose images lie 10.1 Å apart. There, at one mean-value k-point, away from Γ, VASP relaxed 35 defect structures with PBEsol, and then, with r²SCAN, the best at each charge that the defect held. A relaxation stops, often at its first step in the second functional, once it is predicted to gain under 4 meV more in the first or 8 meV in the second, and that gain is counted. One that runs out of steps may have up to 50 meV left. The size correction (after Kumagai and Oba) uses a static permittivity of 15.1 to 15.2 by axis.", "At a charge of 0 or above, the vacancy's holes can bond the anions around it in many ways. So further starting structures brought those anions together, or moved one towards the empty site. The most promising new structures, if any, were also relaxed in r²SCAN, and count where it finds them clearly lower. A still lower one isn't ruled out.", "In such a compound of Pt, HSE06's gap may be too wide as well as too narrow, and the levels' depths err with it.", "The remaining notes are on the crystal's structure and ground state.", "In our tests on compounds of Rh, Ir, Pd, Pt or Au with oxygen or a halogen, the gap in r²SCAN was typically 30 to 50% narrower than HSE06's, which may itself be too wide.", "With spin–orbit coupling a gap in r²SCAN is usually too narrow, so it needn't be nearer the real one than the gap without."], "caution": "Some of these results are doubtful; see the notes after them.", "structure": {"cell": {"a": 10.118, "c": 11.49}, "sites": [["Ba", "18e", 0.3621, 0, 0.25], ["Zn", "6a", 0, 0, 0.25], ["Pt", "6b", 0, 0, 0], ["O", "36f", 0.0161, 0.1619, 0.3856]], "relaxed_in": "r²SCAN", "starting_structure": "a guess, made by putting other elements into another crystal's structure, and relaxing or resizing it with learned potentials"}, "values": {"host_band_gap_eV": 4.31, "stable_charges": [0, -1, -2], "further_charges_may_be_stable": true, "transition_levels": [{"charges": "0/-1", "above_valence_band_eV": null, "below_conduction_band_eV": null}, {"charges": "-1/-2", "above_valence_band_eV": 0.67, "below_conduction_band_eV": 3.64}]}, "ground_state": {"method": "r²SCAN", "program": "our DFT code", "energy_above_hull_meV_per_atom": 0, "magnetic_order": "none"}, "notes_on_the_results": {"notes": ["VASP then ran HSE06 on two of the defect's structures and on the perfect cell, with the atoms held. Those are the states that were stable in r²SCAN or might become so, and the hybrid hasn't tested any other charge. The valence-band top is the perfect cell's highest level, moved by r²SCAN's step from its k-point to the true top, and the gap of 4.3 eV is HSE06's by our DFT code. These values leave out spin–orbit coupling, which narrows the ground state's gap by 0.10 eV.", "As the Fermi level rises through the gap, the defect's charge goes from 0 to −1, then −2. (0/−1) isn't settled: at a charge of 0, a further hole may well be held like the one before it, but this method can't show by how much. (−1/−2) lies 0.67 eV above the valence-band top and 3.64 eV below the conduction-band bottom. It isn't known whether the defect can turn positive.", "Counting from the valence-band top, the study from r²SCAN's energies, in the same gap, has (0/−1) not settled; (−1/−2) at 0.88 eV. That study's energy at a charge of −1 isn't plain r²SCAN's, whose self-interaction tends to spread a carrier. The trapped hole's energy is taken from its orbital, as calculated in the same structure without that carrier.", "At a charge of −2, its 8 nearest O (at first 2.62 to 2.85 Å away) move about 0.1 Å outwards. At a charge of −1, with one unpaired electron and 69% of the atoms' spin on one Pt and one O, its 8 nearest O (at first 2.62 to 2.85 Å away) move about 0.1 Å outwards.", "With self-interaction taken out, the study in r²SCAN traps a hole 0.88 eV from the valence-band top, at a charge of −1. Methods can differ by half an eV or more on such a carrier, even on one structure.", "The study in r²SCAN has these doubts, which the hybrid hasn't tested. With the Fermi level at the conduction-band bottom, Zn on Ba's site and a distant vacancy of Zn together cost 0.6 eV less, so there this vacancy may turn into such a pair."]}, "run_times": {"this_property": ["Our DFT code, r²SCAN single point (22 atoms, 32 k-points): 15 s on 4 vCPUs (Intel Xeon).", "Our DFT code, HSE06 single point with band energies (22 atoms, 3×3×3 k-mesh, bands at 1 k-point): 57 s on 16 vCPUs (Intel Xeon).", "Our DFT code, r²SCAN single point with band energies (22 atoms, 54 k-points, bands at 4 k-points): 23 s on 4 vCPUs (Intel Xeon).", "Our DFT code, r²SCAN DFPT Γ-point phonons, permittivity and Born charges with their ground state (22 atoms, 32 k-points, further k-points of its own for the field's response): 36 s on 16 vCPUs (AMD EPYC).", "pydefect, finite-size charge corrections, 31 runs: 1 to 4 s each on 4 vCPUs, summing to 74 s.", "Its runs, timed or not, include those on the perfect crystal, and the semilocal search for the defect's structures."]}}